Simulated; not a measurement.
{"material": "amorphous Si₅₅B₂₃Al₂₂ oxide", "nominal_atomic_percent": {"Al": 7.93, "B": 8.29, "O": 63.96, "Si": 19.82}, "how_its_cells_were_made": "The learned potential PET-MAD-S 1.6 cooled 6 melts of about 99 atoms (starting temperature 4300 to 4500 K) at 120 K/ps, with its pressure corrected to DFT's, to 45% of their starting temperature, and then to 300 K in a few ps. VASP, in r²SCAN+rVV10 without spin, then relaxed each glass's atoms and volume at 0 K. Springs kept the hot anions from pairing. So fast a quench leaves more disorder than a real glass has, and the composition may really crystallise or unmix.", "cells": 6, "density": {"method": "The volume that VASP's r²SCAN+rVV10 gave after the learned potential's quench.", "known_error": "It was 4% from the measured density (root mean square) in 45 oxide glasses and dense films.", "caution": "Some of these results are doubtful; see the notes after them.", "g_per_cm3": 2.2, "notes_on_the_results": {"caution": ["In cell 2, 10% of the volume lies over 2.2 Å from any atom, where another cell of this glass has 3%. Such holes can put the density, the conductivity and the dielectric constants far under a dense film's."]}}, "thermal_conductivity": {"method": "Calculated by the harmonic theory of Allen and Feldman, in r²SCAN+rVV10 without spin, by our plane-wave PAW DFT code. That relaxed each cell's atoms again at its volume, to 0.003 eV/Å, and found its force constants by perturbation theory, at 500 eV and Γ. They were interpolated to 4×4×4 wavevectors, with the long-ranged forces of the Born charges. A mode's diffusivity sums its couplings to the others by the heat flux, and we gave that sum's delta function a Gaussian's standard deviation of 1.6 to 1.7 meV, which is four spacings of the lower half of the modes. The modes have Bose–Einstein statistics, and the structure is frozen at every temperature. Anharmonicity, the long free paths of sound waves, any electrons' heat and a film's interfaces are left out.", "known_error": "It usually reads low, and it failed its check on films. For about 55 bulk oxide glasses at room temperature, it gave a median 0.8 of the measured value, and 0.65 to 1.1 for eight in ten. About a quarter of those were measured as diffusivities, which we multiplied by our own heat capacities. For 19 oxide and nitride films the median was 0.8 too, but that range was 0.5 to 1.6, and it predicted the changes between one laboratory's films no better than assuming none. In–Zn and In–Ga–Zn oxides read 0.45 to 0.75, and no oxide of Hf or Zr could be checked. Other temperatures are nearly unchecked, and the cold values can be much lower still, as Si₃N₄'s was at 100 K.", "numerical_tests": "In tests on three to fourteen oxide cells each, other k-points, a higher cutoff or HSE06 moved the value at 300 K by under 2%. Twice the atoms moved Al₂O₃'s by 2%, and SiO₂'s by −1 ± 8%. VASP's force constants, with our own sum, agreed within 3% in two cells.", "cautions": ["Some of these results are doubtful; see the notes after them."], "at_300_k_w_per_m_k": 0.82, "its_standard_error_over_the_cells": 0.02, "by_cell_at_300_k_w_per_m_k": {"1": 0.754, "2": 0.765, "3": 0.857, "4": 0.899, "5": 0.818, "6": 0.826}, "thermal_diffusivity_at_300_k_mm2_per_s": 0.481, "by_temperature_w_per_m_k": {"100 K": 0.405, "150 K": 0.562, "200 K": 0.675, "250 K": 0.757, "300 K": 0.82, "400 K": 0.907, "500 K": 0.961, "600 K": 0.998}, "notes_on_the_results": {"cautions": ["In cell 3, some interpolated modes away from Γ are imaginary, and are left out."]}}, "minimum_thermal_conductivity": {"method": "Cahill and Pohl's formula, for comparison, with the speeds of sound from Voigt's averages of VASP's r²SCAN+rVV10 elastic constants. For those a learned potential proposed how the ions follow a strain.", "known_error": "For about 75 oxides and nitrides, the value at 300 K was a median 1.0 times the measured one, and 0.7 to 1.6 for eight in ten. Such cells' Young's moduli average about a fifth under the measured ones, so the speeds are probably a tenth low.", "longitudinal_and_transverse_speeds_km_per_s": [5.6, 3.26], "at_300_k_w_per_m_k": 1.0, "at_high_temperature_w_per_m_k": 1.1}, "thermodynamics": {"method": "Our harmonic sums over the same r²SCAN+rVV10 modes of our DFT code, at constant volume.", "known_error": "They weren't checked against measurements. They leave out anharmonicity, expansion, the glass transition and the configurational entropy.", "heat_capacity_j_per_g_k": {"100 K": 0.278, "150 K": 0.433, "200 K": 0.565, "250 K": 0.678, "300 K": 0.773, "400 K": 0.92, "500 K": 1.02, "600 K": 1.09}, "vibrational_entropy_at_300_k_j_per_k_and_mole_of_atoms": 14.0, "zero_point_energy_mev_per_atom": 107.0}, "vibrations": {"method": "Our sums over the same harmonic r²SCAN+rVV10 modes and Allen–Feldman diffusivities of our DFT code, with the cells pooled. A participation ratio is 1 where all atoms share a mode's energy equally.", "known_error": "They weren't checked against measurements. In four cells of various glasses, VASP's wavenumbers agreed within about 5 cm⁻¹ (root mean square). So small a cell describes the lowest band poorly, and overstates a localised mode's participation ratio.", "columns": ["per cent of the modes", "their mean diffusivity in mm²/s", "per cent of the conductivity at 300 K", "their mean participation ratio at Γ", "per cent of the infrared intensity at Γ, by the Born charges of every cell"], "by_wavenumber_per_cm": {"0 to 100": [6.2, 0.845, 18.5, 0.43, 0.1], "100 to 200": [11.5, 0.676, 26.6, 0.46, 0.4], "200 to 300": [11.6, 0.556, 20.4, 0.45, 1.4], "300 to 400": [11.8, 0.418, 14.0, 0.44, 4.3], "400 to 500": [10.2, 0.33, 8.3, 0.41, 7.1], "500 to 600": [6.6, 0.271, 3.7, 0.35, 4.3], "600 to 700": [7.2, 0.29, 3.4, 0.29, 4.6], "700 to 800": [7.1, 0.263, 2.5, 0.29, 6.0], "800 to 900": [5.7, 0.154, 0.9, 0.19, 7.8], "900 to 1000": [3.3, 0.079, 0.2, 0.11, 6.7], "1000 to 1100": [6.1, 0.158, 0.6, 0.15, 20.2], "1100 to 1200": [6.1, 0.219, 0.6, 0.17, 15.1], "1200 to 1300": [2.5, 0.176, 0.1, 0.1, 6.1], "1300 to 1400": [1.6, 0.141, 0.1, 0.06, 6.5], "1400 to 1500": [1.8, 0.143, 0.0, 0.06, 6.8], "1500 to 1600": [0.6, 0.083, 0.0, 0.03, 2.3], "1600 to 1700": [0.1, 0.046, 0.0, 0.02, 0.3]}}, "dielectric_response": {"method": "Perturbation theory in r²SCAN+rVV10 by our DFT code, on a shifted 2×2×2 mesh, with the ions' part from the harmonic modes at Γ. One soft mode can dominate that part in a cell, so these are medians over every cell.", "known_error": "These weren't themselves checked against measurements. In 356 oxide cells both constants were a median 2% above those of a method in VASP, whose static constant erred by about 25% against measured oxides. That one was 1.6 to 1.8 times too high for five of nine films with much La or Zr, and only 0.4 to 0.6 of the four highest measured constants, those of Nb₂O₅, SrTa₂O₆, LaLuO₃ and a bismuth borate.", "electronic_dielectric_constant": 2.19, "static_dielectric_constant": 4.42, "mean_born_charges_e": {"Al": 2.63, "B": 2.21, "O": -1.61, "Si": 3.2}}, "run_times": ["r²SCAN+rVV10 relaxation, perturbation theory with a field and Allen–Feldman sums in our DFT code, 6 runs (97 to 100 atoms): 319 to 723 s each on 16 vCPUs (AMD EPYC)."]}